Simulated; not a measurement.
{"formula": "Rb5InS4", "space_group": "P2_1/m", "property": "relaxed structure and formation energy", "method": {"name": "r²SCAN+rVV10", "program": "dft"}, "notes": ["A learned potential took the relaxation's first steps, and DFT finished it. No distortion of lower symmetry was looked for, except any that an order of spins or orbitals brings, so the crystal may be unstable against one.", "The hull is built from a list of measured and predicted phases of these elements, in the same method. Most of those were relaxed by a learned potential and then loosely by DFT, which in a few left the potential's cell as it was.", "A label such as Rb1 counts that element's sites, in the structure's order.", "The formation energy is relative to bcc Rb, fcc In and orthorhombic S₈.", "Our list of phases has no other structure of this formula, so none was compared.", "The gap in r²SCAN+rVV10 is typically 20 to 30% too narrow, by our tests."], "structure": {"cell": {"a": 7.315, "b": 9.998, "c": 9.121, "beta": 92.39}, "sites": [["Rb", "2a", 0, 0, 0], ["Rb", "2e", 0.0594, 0.25, 0.4831], ["Rb", "2e", 0.3039, 0.25, 0.8598], ["Rb", "4f", 0.3359, 0.5375, 0.3356], ["In", "2e", 0.6568, 0.25, 0.1899], ["S", "2e", 0.3172, 0.25, 0.2017], ["S", "2e", 0.7402, 0.25, 0.9258], ["S", "4f", 0.2204, 0.5406, 0.6844]], "relaxed_in": "r²SCAN+rVV10", "before_relaxation": {"source": "a guess, made by putting other elements into another crystal's structure, and relaxing or resizing it with learned potentials", "space_group": "P2_1/m", "cell": {"a": 7.707, "b": 10.073, "c": 9.023, "beta": 91.67}, "sites": [["Rb", "2a", 0, 0, 0], ["Rb", "2e", 0.0525, 0.25, 0.4737], ["Rb", "2e", 0.3172, 0.25, 0.8602], ["Rb", "4f", 0.3524, 0.5376, 0.3362], ["In", "2e", 0.6565, 0.25, 0.1892], ["S", "2e", 0.3309, 0.25, 0.2061], ["S", "2e", 0.7415, 0.25, 0.9225], ["S", "4f", 0.2245, 0.5415, 0.6856]]}}, "values": {"formation_energy_eV_per_atom": -1.243, "energy_above_hull_meV_per_atom": 18, "cohesive_energy_eV_per_atom": 3.15, "band_gap_eV": 2.5, "gap_is_direct": true, "least_direct_gap_eV": 2.5, "density_g_per_cm3": 3.34, "volume_Å3_per_atom": 33.33, "magnetic_order": "none", "dimensions_of_bonding": 3, "is_polar": false, "nearest_neighbours_Å": {"In–S": 2.49, "Rb–S": 3.12}, "neighbours": {"Rb1": "6 S (2 at 3.20, 2 at 3.38 and 2 at 3.83 Å) and 2 Rb at 3.61 Å [RbS₆ octahedron, uneven bonds, angles 78 to 102°]", "Rb2": "5 S (1 at 3.25, 2 at 3.26 and 2 at 3.61 Å) [distorted RbS₅ square pyramid]", "Rb3": "4 S (1 at 3.12, 1 at 3.22 and 2 at 3.36 Å) [RbS₄, with angles of 80, 104, 118 and 120°]", "Rb4": "5 S (4 at 3.12 to 3.35 and 1 at 4.14 Å), 5 Rb at 3.79 to 4.00 Å and 1 In at 3.98 Å [distorted RbS₅ trigonal bipyramid]", "In": "4 S (1 at 2.49, 1 at 2.51 and 2 at 2.53 Å) [InS₄ tetrahedron]", "S1": "1 In at 2.49 Å and 6 Rb (3 at 3.12, 1 at 3.25 and 2 at 3.83 Å)", "S2": "1 In at 2.51 Å and 5 Rb (2 at 3.20 and 3 at 3.22 Å)", "S3": "1 In at 2.53 Å and 7 Rb (6 at 3.26 to 3.61 and 1 at 4.14 Å)"}, "shortest_distances_of_other_pairs_Å": {"Rb–In": 3.88}, "lowest_mixture_of_other_formulas": [{"formula": "Rb3InS3", "space_group": "C2/m", "share_of_atoms": 0.7, "formation_energy_eV_per_atom": -1.276, "structure_is_from": "the Materials Project"}, {"formula": "Rb2S", "space_group": "Fm-3m", "share_of_atoms": 0.3, "formation_energy_eV_per_atom": -1.227, "structure_is_from": "the Materials Project"}], "energy_above_that_mixture_meV_per_atom": 18}, "notes_on_the_results": {"notes": ["No moments survive from a start with parallel spins.", "The band gap is direct, at Γ. The valence bands are as high at the zone-boundary point k = (0, 0, 0.5), to within 0.01 eV. Here k is in the reciprocal axes of the conventional cell."], "on_the_method": {"known_error": "On compounds with a large volume per atom in our tests, it missed measured formation enthalpies by 0.06 eV per atom and volumes by 1.7% on average. Its competing phases and elements may have used any of our builds. Put on one zero, their energies agreed within 0.13 meV per atom in nine of ten, but about one magnetic run in fifty ended in another state."}}, "run_times": {"relaxation_and_ground_state": ["The learned potential PET-MAD, first guess at the structure, which DFT may not use (20 atoms): 16 s on 4 vCPUs (AMD EPYC).", "r²SCAN+rVV10 single point, 2 runs (20 atoms): 12 s (16 k-points, spin-polarised) and 12 s (60 k-points) on 16 vCPUs (Intel Xeon).", "r²SCAN+rVV10 relaxation (20 atoms, 16 k-points, 6 steps): 14 s on 16 vCPUs (Intel Xeon).", "r²SCAN+rVV10 single point with band energies, 2 runs (20 atoms, 16 k-points): 17 s (bands at 26 k-points) and 27 s (bands at 68 k-points) on 16 vCPUs (Intel Xeon).", "Together these used 23 vCPU-minutes."]}}